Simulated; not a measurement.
{"material": "amorphous Ti₀.₉Si₀.₁O₂ on 4H-SiC", "family": "amorphous insulators on GaN and silicon carbide", "design": {"channel": "4H-SiC", "host": "Ti", "guest": "Si", "share": 0.1, "nitrogen": 0}, "what": "one cell of amorphous Ti₀.₉Si₀.₁O₂", "formula": "Ti32O72Si4", "method": "Quenched from the melt with the learned potential PET-MAD, which also gave the vibrations, and relaxed with its cell in r²SCAN (our DFT code). The gap with vibrations is from one snapshot, so its difference from the gap at rest is noisy. A gap is at Γ. It passes over one filled level for every 20 anions, and up to as many empty ones that are spread over fewer than ten atoms. The number of empty levels that are passed over is 3 in r²SCAN, 1 in HSE06, and in dielectric-dependent PBE0 1 at rest and 1 in the snapshot. So those four gaps may not all end on the same level. With 1 empty level passed over in each, and the same filled ones, the gaps would be 3.59, 4.83, 5.58 and 5.30 eV. Our DFT code is version 0.2.0, and VASP is version 6.6.1, in our patched build r10. PET-MAD gives forces in two ways, as the gradient of its energy and by a quicker direct prediction, which needn't agree with it. This cell was quenched with the gradient, and the glasses in the method's own check against measurements with the direct forces. The optical permittivity is from r²SCAN in VASP.", "check_against_measurements": {"summary": "Barriers for holes were compared with 18 photoemission values from three groups, mostly of simple oxides on GaN. A change of insulator within one group's values was 0.63 eV off, against 1.03 eV for predicting no change, but among the metal oxides alone it was hardly better than predicting no change. Barriers for electrons failed the same check (1.6 eV off, no better than no change), and oxynitrides, the interface's own dipole and the other properties are unchecked.", "properties": {"barrier for holes": {"bar": "missed, with an error in a change of 0.63 eV, where 0.5 was allowed and predicting no change gives 1.03", "least_change_taken_as_resolved": "0.65 eV"}}, "failed": {"barrier for electrons": "an error in a change of 1.63 eV, against a bar of 0.50 and 1.60 for predicting no change"}}, "known_limit": "Against 12 measured cases on GaN and SiC, ten of this method's conduction edges were within about 0.8 eV, as often high as low. MgO's was about 3 eV too low, and that of an oxide of Al and Ti 1.5 eV too high. So a change in the barrier for electrons between insulators was no better than predicting none.", "caveats": ["By our own rule, a cell is partly crystallised if its cations' strongest Bragg peak is over half a perfect crystal's. Glassy ones have 0.15 to 0.4 of it, and some lie between.", "The hybrid's gaps of these glasses can miss those of real films by about 2 eV either way. Silica's is 9.9 eV against a measured 8.9 (Afanas'ev and Stesmans, 2000), and MgO's barriers on GaN are 2.3 eV for holes and 0.1 for electrons, against a measured 1.2 and 2.8 (Supardan and colleagues, 2019)."], "quench_ps": 13.8, "partly_crystallised": false, "density_g_cm3": 2.962, "optical_permittivity_zz": 4.038, "gap_ev": {"r2scan": 3.729, "hse06": 4.833, "dielectric_dependent_pbe0": 5.578, "dielectric_dependent_pbe0_with_vibrations": 5.301}, "cations": {"Si": {"anions_around": 4.0, "median_bond_angstrom": 1.627}, "Ti": {"anions_around": 4.969, "median_bond_angstrom": 1.879}}, "largest_force_left_ev_angstrom": 0.059, "structure_from_learned_potential": {"lattice_angstrom": [[11.589, 0.0, 0.0], [0.0, 11.589, 0.0], [0.0, 0.0, 11.589]], "sites_fractional": [["Ti", 0.6203, 0.8958, 0.717], ["O", 0.2134, 0.3941, 0.8395], ["O", 0.8203, 0.4118, 0.0505], ["Ti", 0.8088, 0.842, 0.4689], ["Ti", 0.0768, 0.6328, 0.0054], ["Ti", 0.2233, 0.096, 0.9816], ["O", 0.6857, 0.8065, 0.571], ["Ti", 0.948, 0.4435, 0.1316], ["Ti", 0.4221, 0.0613, 0.1848], ["O", 0.0444, 0.4482, 0.002], ["Ti", 0.9094, 0.3212, 0.3677], ["O", 0.3534, 0.4885, 0.5804], ["O", 0.6439, 0.7704, 0.8071], ["Ti", 0.6834, 0.4777, 0.0792], ["Ti", 0.0309, 0.1539, 0.1814], ["Ti", 0.4252, 0.0374, 0.5179], ["Ti", 0.6935, 0.473, 0.329], ["O", 0.1411, 0.2305, 0.6235], ["Ti", 0.7897, 0.3013, 0.7411], ["O", 0.9765, 0.6081, 0.1436], ["O", 0.0567, 0.7787, 0.9985], ["O", 0.3665, 0.2826, 0.9965], ["O", 0.0468, 0.0181, 0.4845], ["Ti", 0.0626, 0.4314, 0.8338], ["O", 0.719, 0.5778, 0.2045], ["O", 0.6182, 0.3886, 0.1992], ["Si", 0.3203, 0.6541, 0.8865], ["O", 0.3516, 0.7899, 0.8972], ["O", 0.0929, 0.4679, 0.6638], ["O", 0.519, 0.9662, 0.8245], ["O", 0.5787, 0.5412, 0.6745], ["O", 0.4638, 0.3576, 0.7863], ["O", 0.7374, 0.3128, 0.3958], ["O", 0.8493, 0.7374, 0.3531], ["Ti", 0.0319, 0.9124, 0.6514], ["O", 0.5349, 0.9561, 0.1966], ["O", 0.5226, 0.5279, 0.3552], ["O", 0.3132, 0.0358, 0.2829], ["O", 0.9998, 0.318, 0.2141], ["Ti", 0.5011, 0.5156, 0.5326], ["O", 0.4914, 0.6873, 0.1919], ["O", 0.934, 0.1582, 0.3298], ["O", 0.8024, 0.1864, 0.8504], ["O", 0.3996, 0.4722, 0.1718], ["Ti", 0.0199, 0.3238, 0.601], ["O", 0.3894, 0.1128, 0.6528], ["O", 0.859, 0.454, 0.293], ["O", 0.1607, 0.1869, 0.0869], ["O", 0.7403, 0.9887, 0.7222], ["Si", 0.9289, 0.0884, 0.4541], ["O", 0.1194, 0.989, 0.9697], ["O", 0.6905, 0.2293, 0.6408], ["Si", 0.9243, 0.689, 0.7962], ["O", 0.5603, 0.8269, 0.0155], ["O", 0.3172, 0.6311, 0.3188], ["Ti", 0.1802, 0.9899, 0.3722], ["O", 0.8463, 0.6332, 0.6941], ["O", 0.9984, 0.7996, 0.7574], ["O", 0.255, 0.636, 0.7641], ["O", 0.9672, 0.3238, 0.7748], ["O", 0.6309, 0.8156, 0.3495], ["O", 0.1832, 0.9531, 0.6729], ["Ti", 0.63, 0.2446, 0.498], ["O", 0.0205, 0.5947, 0.8468], ["O", 0.4577, 0.6809, 0.507], ["O", 0.5365, 0.122, 0.4512], ["O", 0.7345, 0.7776, 0.1188], ["O", 0.5682, 0.3947, 0.989], ["Ti", 0.2243, 0.5594, 0.6346], ["Ti", 0.4708, 0.3447, 0.1122], ["Ti", 0.7482, 0.5247, 0.6377], ["Ti", 0.6951, 0.7377, 0.9509], ["O", 0.3647, 0.0196, 0.0312], ["O", 0.9353, 0.8309, 0.5489], ["Ti", 0.2321, 0.1015, 0.6547], ["Ti", 0.2993, 0.7428, 0.4279], ["O", 0.8616, 0.9365, 0.9363], ["Ti", 0.591, 0.8092, 0.1919], ["O", 0.9702, 0.0367, 0.7224], ["Ti", 0.8475, 0.042, 0.8196], ["O", 0.0248, 0.3798, 0.4529], ["O", 0.2065, 0.6767, 0.5358], ["O", 0.6973, 0.5371, 0.4841], ["Ti", 0.9811, 0.9282, 0.0362], ["O", 0.5329, 0.3604, 0.5112], ["O", 0.9419, 0.8515, 0.1705], ["Ti", 0.3322, 0.2954, 0.8495], ["O", 0.2657, 0.0685, 0.4927], ["O", 0.4686, 0.2102, 0.19], ["O", 0.5128, 0.9244, 0.5995], ["O", 0.2521, 0.1531, 0.8295], ["O", 0.8455, 0.7084, 0.9099], ["O", 0.4347, 0.5736, 0.8814], ["O", 0.9147, 0.2044, 0.5351], ["Ti", 0.5492, 0.4763, 0.8364], ["O", 0.9423, 0.0831, 0.0838], ["O", 0.819, 0.0016, 0.449], ["O", 0.845, 0.4038, 0.6157], ["Ti", 0.5436, 0.8076, 0.4818], ["Ti", 0.4476, 0.903, 0.9419], ["Si", 0.4319, 0.5781, 0.2582], ["O", 0.4031, 0.8789, 0.4313], ["O", 0.2327, 0.6169, 0.9899], ["O", 0.6496, 0.5909, 0.9642], ["O", 0.7138, 0.4287, 0.7897], ["O", 0.0951, 0.0296, 0.2508], ["O", 0.1862, 0.8364, 0.372], ["Ti", 0.8655, 0.7227, 0.2032]]}, "structure_after_r2scan": {"lattice_angstrom": [[11.788, -0.142, 0.259], [-0.142, 11.746, -0.34], [0.259, -0.34, 11.338]], "sites_fractional": [["Ti", 0.6237, 0.896, 0.7177], ["O", 0.2189, 0.3924, 0.842], ["O", 0.8229, 0.4084, 0.0444], ["Ti", 0.8219, 0.8505, 0.4783], ["Ti", 0.0789, 0.6412, 0.0175], ["Ti", 0.2068, 0.0908, 0.9754], ["O", 0.6866, 0.8153, 0.5593], ["Ti", 0.9422, 0.4453, 0.1323], ["Ti", 0.4082, 0.0617, 0.1699], ["O", 0.0473, 0.4495, 0.0079], ["Ti", 0.9041, 0.3373, 0.3716], ["O", 0.3618, 0.5003, 0.5761], ["O", 0.6707, 0.7719, 0.7917], ["Ti", 0.6872, 0.4744, 0.0682], ["Ti", 0.0227, 0.1525, 0.1939], ["Ti", 0.4269, 0.0394, 0.5247], ["Ti", 0.6941, 0.4738, 0.3256], ["O", 0.1516, 0.2367, 0.6204], ["Ti", 0.7963, 0.2857, 0.7035], ["O", 0.9662, 0.6127, 0.1457], ["O", 0.0654, 0.7839, 0.0117], ["O", 0.3662, 0.2859, 0.9961], ["O", 0.0518, 0.0327, 0.493], ["Ti", 0.0727, 0.4371, 0.8384], ["O", 0.7256, 0.5757, 0.1975], ["O", 0.6193, 0.3912, 0.1942], ["Si", 0.3255, 0.6487, 0.9055], ["O", 0.3496, 0.7854, 0.9244], ["O", 0.1111, 0.4719, 0.663], ["O", 0.5225, 0.9492, 0.84], ["O", 0.5845, 0.5439, 0.6834], ["O", 0.4618, 0.3575, 0.7815], ["O", 0.7339, 0.3159, 0.3807], ["O", 0.8306, 0.7458, 0.3527], ["Ti", 0.0384, 0.904, 0.6632], ["O", 0.4959, 0.9343, 0.1421], ["O", 0.5303, 0.5353, 0.3564], ["O", 0.3045, 0.0366, 0.2767], ["O", 0.9786, 0.3162, 0.2116], ["Ti", 0.5134, 0.5269, 0.5365], ["O", 0.4952, 0.6601, 0.1739], ["O", 0.9339, 0.1704, 0.3555], ["O", 0.8057, 0.1965, 0.8309], ["O", 0.3964, 0.4542, 0.1897], ["Ti", 0.0379, 0.3307, 0.6035], ["O", 0.384, 0.1226, 0.6601], ["O", 0.8622, 0.4684, 0.3025], ["O", 0.1484, 0.1836, 0.0904], ["O", 0.7381, 0.9944, 0.721], ["Si", 0.9338, 0.099, 0.4766], ["O", 0.0984, 0.989, 0.9548], ["O", 0.6859, 0.2195, 0.6136], ["Si", 0.9348, 0.6829, 0.8048], ["O", 0.5591, 0.7914, 0.995], ["O", 0.33, 0.6365, 0.3294], ["Ti", 0.1746, 0.9933, 0.374], ["O", 0.859, 0.6195, 0.7036], ["O", 0.0095, 0.7914, 0.7639], ["O", 0.2661, 0.6307, 0.7791], ["O", 0.9721, 0.3425, 0.7692], ["O", 0.6009, 0.8253, 0.327], ["O", 0.1848, 0.9561, 0.6721], ["Ti", 0.6194, 0.2475, 0.4787], ["O", 0.028, 0.5963, 0.8563], ["O", 0.4805, 0.6873, 0.5253], ["O", 0.5257, 0.1218, 0.4378], ["O", 0.7216, 0.7708, 0.1117], ["O", 0.5693, 0.3917, 0.9839], ["Ti", 0.2371, 0.5697, 0.6368], ["Ti", 0.4734, 0.3391, 0.11], ["Ti", 0.7556, 0.5164, 0.6391], ["Ti", 0.6998, 0.7279, 0.9368], ["O", 0.3453, 0.0257, 0.0214], ["O", 0.9459, 0.8297, 0.5524], ["Ti", 0.2271, 0.1056, 0.6535], ["Ti", 0.2886, 0.7563, 0.4298], ["O", 0.8472, 0.9449, 0.9369], ["Ti", 0.5741, 0.7948, 0.1704], ["O", 0.9711, 0.027, 0.734], ["Ti", 0.8422, 0.0484, 0.8218], ["O", 0.0323, 0.3678, 0.4493], ["O", 0.2141, 0.694, 0.5536], ["O", 0.6962, 0.5358, 0.4863], ["Ti", 0.9653, 0.9254, 0.0312], ["O", 0.5347, 0.3663, 0.5058], ["O", 0.9191, 0.8513, 0.1652], ["Ti", 0.3317, 0.2936, 0.8478], ["O", 0.2723, 0.0654, 0.4924], ["O", 0.4752, 0.2024, 0.1769], ["O", 0.5224, 0.9382, 0.6], ["O", 0.2375, 0.1568, 0.83], ["O", 0.8578, 0.7149, 0.923], ["O", 0.4388, 0.5724, 0.8952], ["O", 0.9187, 0.2, 0.5828], ["Ti", 0.5496, 0.4752, 0.8339], ["O", 0.9335, 0.0742, 0.1012], ["O", 0.8301, 0.0058, 0.4643], ["O", 0.8497, 0.4025, 0.5849], ["Ti", 0.5441, 0.8151, 0.479], ["Ti", 0.4501, 0.8954, 0.9655], ["Si", 0.4362, 0.5701, 0.2631], ["O", 0.3954, 0.8766, 0.4449], ["O", 0.232, 0.6131, 0.0075], ["O", 0.6654, 0.5767, 0.9433], ["O", 0.7166, 0.4131, 0.7636], ["O", 0.0886, 0.0333, 0.2586], ["O", 0.1798, 0.8392, 0.3708], ["Ti", 0.8476, 0.7214, 0.1978]]}, "run_times": ["r²SCAN and HSE06 on the channel's crystal in our DFT code (8 atoms): 8 s on 16 vCPUs (Intel Xeon).", "melt and quench of the insulator on the channel with PET-MAD, 10 runs (276 atoms): 779 to 1,885 s each on 16 vCPUs (AMD EPYC, Intel Xeon).", "r²SCAN relaxation of the stack in our DFT code, 10 runs (372 atoms): 188 to 739 s each on 16 vCPUs (AMD EPYC, Intel Xeon).", "melt, quench and vibrations of the glass with PET-MAD, on its energy's gradient, 6 runs (108 atoms): 4,303 to 5,772 s each on 4 vCPUs (AMD EPYC).", "r²SCAN relaxation of the glass in our DFT code, 6 runs (108 atoms): 199 to 371 s each on 16 vCPUs (AMD EPYC, Intel Xeon).", "levels of the glass in our DFT code, once with HSE06 and twice with dielectric-dependent PBE0, 6 runs (108 atoms): 349 to 1,099 s each on 16 vCPUs (AMD EPYC, Intel Xeon)."]}